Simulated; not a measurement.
{"formula": "EuCu3Mn4O12", "space_group": "Im-3", "property": "magnetic ordering temperature, exchange couplings and magnons", "method": {"name": "r²SCAN+U (U = 3 eV on Cu, 5.4 eV on Eu and 1.7 eV on Mn) linear response, with a classical Monte Carlo", "program": "The DFT code and UppASD 6.0.2", "known_error": "Our tests had too few crystals with such spins to give its error."}, "notes": ["These values belong to the calculated collinear order, which may well not be the real one, and another order would have others.", "The spins are turned slightly, with all the electrons free to relax, and the energy is mapped on E = −Σ J e·e over pairs of unit vectors, so a positive J favours parallel spins.", "The response is on a k-mesh of 512 points, with 212 empty bands and a smearing of 0.1 eV.", "The Curie–Weiss temperature is much rougher than an ordering temperature, and can have the wrong sign where couplings compete.", "The remaining notes are on the crystal's structure and ground state.", "r²SCAN puts Eu's filled 4f levels too high, which narrows the gap of a compound of divalent Eu or closes it, and its volume can be 5% too small. It also binds trivalent Eu too weakly, by about 0.6 eV for each Eu atom beyond its usual error, in our test against measurement.", "r²SCAN+U can choose the wrong magnetic order, or give one to a crystal that really has none."], "caution": "Some of these results are doubtful; see the notes after them.", "values": {"curie_temperature_K": null}, "structure": {"cell": {"a": 7.273}, "sites": [["Eu", "2a", 0, 0, 0], ["Cu", "6b", 0, 0.5, 0.5], ["Mn", "8c", 0.25, 0.25, 0.25], ["O", "24g", 0, 0.1807, 0.3002]], "relaxed_in": "r²SCAN+U (U = 3 eV on Cu and 1.7 eV on Mn)", "starting_structure": "a calculated one from the Materials Project"}, "ground_state": {"method": "r²SCAN+U", "program": "dft", "energy_above_hull_meV_per_atom": 0, "magnetic_order": "ferrimagnetic", "kind_of_order_is_decided_in_this_method": false}, "notes_on_the_results": {"notes": ["None of the figures below is given as a value, since its Eu has the moment of the trivalent ion, whose real orbital moment cancels its spin, so that the real crystal may lack the model's spins on Eu.", "An oxide or a halide without a gap is often a false metal, whose couplings can be far from the real crystal's.", "In this calculation it is a metal. Its spins are Eu 5.96 and Mn 2.48 μB, with what they induce around them. The moment on Cu (0.67 μB) counts as induced, and not as a spin.", "The chief couplings in meV, each with the first atom's number of such neighbours and how their spins lie: Eu–Mn −1.2 (2 at 3.15 Å, opposed), −0.4 (6 at 3.15 Å, opposed); Mn–Mn +10.5 (6 at 3.64 Å, parallel), +3.8 (12 at 5.14 Å, parallel), +1.1 (6 at 6.30 Å, parallel), −0.2 (2 at 6.30 Å, parallel), +2.2 (6 at 7.27 Å, parallel), −0.26 (12 at 8.13 Å, parallel), −0.12 (12 at 8.13 Å, parallel).", "All of one atom's couplings add up to: Eu +2.88, Mn +124 meV. In such a sum each counts as positive where it favours this order. The model fades them out between 7 and 14 Å, and each sum is of the faded ones, though the chief couplings are given whole. In the model, parallel spins lie 1.1 meV per spin above this order, with the structure held.", "In the model this order is stable against every small turn, so no spiral, canting or other order lies lower.", "In a classical Monte Carlo (UppASD) it orders at 399 K, against 476 K in mean field. The Curie–Weiss temperature is +190 K. In a ferrimagnet the Curie–Weiss temperature describes only the susceptibility far above the transition, and says little about the transition itself.", "Magnons, by UppASD's linear spin-wave theory without anisotropy: their band is 122 meV wide, and the long waves' energy doesn't go as the square of their wavevector, so no stiffness is given for them. The higher magnons would be broadened by the electrons' spin flips.", "The remaining notes are on the crystal's structure and ground state.", "Its Eu has a moment of about 6 μB, which marks it as trivalent, or nearly so. The real trivalent ion has no moment in its ground state, since its orbital moment, which is left out here, cancels its spin. r²SCAN+U also puts its one empty majority-spin 4f level at or just above the Fermi level, which closes any real gap or makes it far too narrow.", "The magnetic order is undecided, since the states that were compared may fill their orbitals differently.", "The crystal comes out as a metal with its U, which suits insulators: a U favours moments, and an order of charges or orbitals that would open a gap can be missed."]}, "run_times": {"this_property": ["r²SCAN+U single point (20 atoms, 5×5×5 k-mesh, spin-polarised, light settings): 17 s on 16 vCPUs (AMD EPYC).", "r²SCAN+U single point with exchange couplings (20 atoms, 8×8×8 k-mesh, spin-polarised): 62 min on 32 vCPUs (AMD EPYC).", "UppASD, classical Heisenberg Monte Carlo temperature scan with the model's ground state and spin waves (5 spins and 809 couplings per cell, supercells of some thousands of spins): 25 s on 16 vCPUs (Intel Xeon).", "Together these used 33 vCPU-hours."]}}